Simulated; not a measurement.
{"formula": "ScPdBi", "space_group": "F-43m", "property": "electronic permittivity and Born charges", "method": {"name": "HSE06 perturbation theory, with the ions held, on the structure from r²SCAN", "program": "dft", "known_error": "In our tests of HSE06 on 19 crystals without moments, the electronic permittivity was typically 2% from the measured one, and at worst 35% too low."}, "notes": ["The indices and the reflectance, at normal incidence, hold well below the gap and above the vibrations, and the polarisability is by Clausius and Mossotti's relation.", "The structure's stability wasn't tested in HSE06.", "The remaining notes are on the crystal's structure and ground state.", "The ground state's two gaps alone don't show whether spin–orbit coupling has inverted the bands.", "Without spin–orbit coupling, the gap in r²SCAN of a compound of Pb, Bi or Po can be far wider than the real one, as it is in PbTe and Bi₂Te₃."], "caution": "Some of these results are doubtful; see the notes after them.", "values": {"electronic_permittivity": 20.5, "refractive_index": 4.53, "principal_refractive_indices": [4.53, 4.53, 4.53], "birefringence": 0.0, "reflectance_below_the_gap": 0.407, "electronic_polarisability_Å3_per_formula_unit": 14.0, "electronic_permittivity_tensor": [[20.5, 0, 0], [0, 20.5, 0], [0, 0, 20.5]], "born_charges_e": [{"site": "Sc", "mean": 2.48}, {"site": "Pd", "mean": -2.16}, {"site": "Bi", "mean": -0.33}]}, "structure": {"cell": {"a": 6.469}, "sites": [["Sc", "4a", 0, 0, 0], ["Pd", "4c", 0.25, 0.25, 0.25], ["Bi", "4b", 0.5, 0.5, 0.5]], "relaxed_in": "r²SCAN", "starting_structure": "a calculated one from the Materials Project"}, "ground_state": {"method": "r²SCAN", "program": "dft", "energy_above_hull_meV_per_atom": 0, "magnetic_order": "none"}, "notes_on_the_results": {"notes": ["Where the gap without exact exchange is narrow or closed, as it is here, HSE06's electronic permittivity can be far off.", "Spin–orbit coupling may invert the bands, and these values, which leave it out, could then be far off."]}, "run_times": {"this_property": ["HSE06 single point (3 atoms, 5×5×5 k-mesh): 7 s on 16 vCPUs (AMD EPYC).", "HSE06 DFPT permittivity and Born charges with their ground state (3 atoms, 5×5×5 k-mesh, 8×8×8 non-uniform k-mesh for the field's response in a reduced basis, 3×3×3 k-mesh for the exact exchange in that response): 91 s on 16 vCPUs (AMD EPYC).", "Together these used 26 vCPU-minutes."]}}